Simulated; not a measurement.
{"formula": "Rb2CoBr2F2", "space_group": "C2/m", "property": "band gap", "method": {"name": "HSE06, without phonons or spin–orbit coupling", "program": "dft", "known_error": "In our tests on 44 magnetic insulators of 3d metals, HSE06 missed the measured gap, mostly an edge of absorption, by 0.7 eV on average, and was usually too wide."}, "notes": ["HSE06's band edges were sought on its k-mesh, at points where the ground state's bands lie at or near their edges, and where its own levels pointed to a narrower gap. So a place that symmetry doesn't fix is usually taken from those bands, and is only rough.", "Excitations within a partly filled d shell can absorb light far below this gap.", "Coordinates of k are in the reciprocal axes of the conventional cell.", "The remaining notes are on the crystal's structure and ground state.", "r²SCAN+U+rVV10 can choose the wrong magnetic order, or give one to a crystal that really has none."], "caution": "The crystal's structure or ground state is in some doubt; see the notes after the results.", "structure": {"cell": {"a": 12.915, "b": 4.047, "c": 7.546, "beta": 120.99}, "sites": [["Rb", "4i", 0.1835, 0, 0.7218], ["Co", "2a", 0, 0, 0], ["Br", "4i", 0.4552, 0, 0.7259], ["F", "4i", 0.165, 0, 0.069]], "relaxed_in": "r²SCAN+U+rVV10 (U = 2.3 eV on Co)", "starting_structure": "a calculated one from the Alexandria database"}, "values": {"band_gap_eV": 4.71, "gap_type": "direct", "valence_top_at": "near k = (0, 0.47, 0)", "conduction_bottom_at": "near k = (0, 0.47, 0)", "least_direct_gap_eV": 4.71, "sizes_of_the_largest_moments_within_atomic_spheres_μB": {"Co": 2.53}}, "ground_state": {"method": "r²SCAN+U+rVV10", "program": "dft", "energy_above_hull_meV_per_atom": 52, "band_gap_eV": 3.54, "magnetic_order": "ferromagnetic", "kind_of_order_is_decided_in_this_method": false}, "notes_on_the_results": {"notes": ["Both edges belong to the minority spin.", "The conduction bands are as low at the zone-boundary point k = (0.5, 0.5, 0), to within 0.01 eV.", "The remaining notes are on the crystal's structure and ground state.", "The magnetic order is undecided, since the lowest states are too close to rank with confidence."]}, "run_times": {"this_property": ["HSE06 single point with band energies (7 atoms, 36 k-points, bands at 7 k-points, spin-polarised): 28 s on 16 vCPUs (Intel Xeon)."]}}